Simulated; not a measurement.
{"formula": "SrInGa", "space_group": "Imm2", "property": "relaxed structure and formation energy", "method": {"name": "r²SCAN", "program": "dft", "known_error": "On alloys and other crystals with few anions or none in our tests, it missed measured formation enthalpies by 0.05 eV per atom and volumes by 1.5% on average. Its competing phases and elements may have used any of our builds. Put on one zero, their energies agreed within 0.13 meV per atom in nine of ten, but about one magnetic run in fifty ended in another state."}, "notes": ["A learned potential took the relaxation's first steps, and DFT finished it. No distortion of lower symmetry was looked for, except any that an order of spins or orbitals brings, so the crystal may be unstable against one.", "The hull is built from a list of measured and predicted phases of these elements, in the same method. Most of those were relaxed by a learned potential and then loosely by DFT, which in a few left the potential's cell as it was.", "The states at the Fermi level are averaged over about 0.1 eV.", "A label such as Sr1 counts that element's sites, in the structure's order.", "The formation energy is relative to fcc Sr (ferromagnetic in r²SCAN, unlike the real metal; the moments lower that metal by about 8 meV per Sr atom), tetragonal In and α-Ga."], "structure": {"cell": {"a": 4.931, "b": 7.996, "c": 8.134}, "sites": [["Sr", "2a", 0, 0, 0], ["Sr", "2b", 0, 0.5, 0.0876], ["In", "4d", 0, 0.1939, 0.3855], ["Ga", "4d", 0, 0.3262, 0.7079]], "relaxed_in": "r²SCAN", "before_relaxation": {"source": "a calculated one from the Alexandria database", "space_group": "Imm2", "cell": {"a": 4.942, "b": 8.01, "c": 8.301}, "sites": [["Sr", "2a", 0, 0, 0], ["Sr", "2b", 0, 0.5, 0.0872], ["In", "4d", 0, 0.1972, 0.3841], ["Ga", "4d", 0, 0.3224, 0.7067]]}}, "values": {"formation_energy_eV_per_atom": -0.555, "energy_above_hull_meV_per_atom": 56, "cohesive_energy_eV_per_atom": 2.9, "band_gap_eV": 0.0, "states_at_fermi_level_per_eV_per_atom": 0.21, "unenhanced_sommerfeld_coefficient_mJ_per_K2_per_mol_of_atoms": 0.5, "density_g_per_cm3": 5.64, "volume_Å3_per_atom": 26.73, "magnetic_order": "none", "dimensions_of_bonding": 3, "is_polar": true, "nearest_neighbours_Å": {"Ga–Ga": 2.78, "In–Ga": 2.83, "Sr–Ga": 3.3, "Sr–In": 3.34}, "neighbours": {"Sr1": "6 Ga (4 at 3.30 and 2 at 3.53 Å), 6 In (2 at 3.50 and 4 at 3.60 Å) and 4 Sr (2 at 4.06 and 2 at 4.16 Å)", "Sr2": "6 In (4 at 3.34 and 2 at 3.44 Å), 6 Ga (2 at 3.39 and 4 at 3.72 Å) and 4 Sr (2 at 4.06 and 2 at 4.16 Å)", "In": "3 Ga (1 at 2.83 and 2 at 2.86 Å), 1 In at 3.10 Å and 6 Sr at 3.34 to 3.60 Å", "Ga": "1 Ga at 2.78 Å, 3 In (1 at 2.83 and 2 at 2.86 Å) and 6 Sr at 3.30 to 3.72 Å"}, "lowest_mixture_of_other_formulas": [{"formula": "SrGa2", "space_group": "P6/mmm", "share_of_atoms": 0.5, "formation_energy_eV_per_atom": -0.602, "structure_is_from": "the Materials Project"}, {"formula": "SrIn2", "space_group": "P6_3/mmc", "share_of_atoms": 0.5, "formation_energy_eV_per_atom": -0.621, "structure_is_from": "the Materials Project"}], "energy_above_that_mixture_meV_per_atom": 56}, "notes_on_the_results": {"notes": ["Another structure of this formula, one built by analogy with a form of SrGaAl, in space group P-6m2, lies 12 meV per atom above the crystal.", "No moments survive from a start with parallel spins.", "Its electrons could fill whole bands, but these overlap the next by at least 0.88 eV."]}, "run_times": {"relaxation_and_ground_state": ["The learned potential PET-MAD, first guess at the structure, which DFT may not use (6 atoms): 14 s on 4 vCPUs (AMD EPYC).", "r²SCAN single point, 4 runs (6 atoms): from 7 s (180 k-points, light settings) to 16 s (576 k-points) on 4 vCPUs (AMD EPYC), summing to 42 s.", "r²SCAN relaxation (6 atoms, 256 k-points, 6 steps): 20 s on 4 vCPUs (AMD EPYC).", "r²SCAN relaxation (6 atoms, 576 k-points, 4 steps): 15 s on 16 vCPUs (AMD EPYC).", "r²SCAN single point with band energies (6 atoms, 288 k-points, bands at 224 k-points): 14 s on 16 vCPUs (AMD EPYC).", "Together these used 13 vCPU-minutes."]}}